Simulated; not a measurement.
{"formula": "ScPtSb", "space_group": "F-43m", "property": "elastic stiffness", "method": {"name": "r²SCAN, from the stresses under strains of about 1% with the atoms relaxed, at 0 K", "program": "dft", "known_error": "In our tests of r²SCAN on semiconductors and insulators without moments, the bulk modulus was typically 6% from the measured one (167 crystals), and the shear modulus 4%, mostly too high (57)."}, "notes": ["The constants are the independent ones, in Voigt's notation.", "The first three moduli are a polycrystal's, as Hill's means of Reuss's and Voigt's bounds, and they give the sound speeds and the Debye temperature. The hydrostatic bulk modulus is a single crystal's, in the limit of zero pressure. The minimum conductivity is Cahill's estimate of what vibrations alone would carry in the same solid fully disordered, at high temperature, and isn't the crystal's.", "An elastically stable crystal can still have unstable vibrations.", "The values leave out spin–orbit coupling.", "The remaining notes are on the crystal's structure and ground state.", "With spin–orbit coupling a gap in r²SCAN is usually too narrow, so it needn't be nearer the real one than the gap without."], "caution": "The crystal's structure or ground state is in some doubt; see the notes after the results.", "structure": {"cell": {"a": 6.352}, "sites": [["Sc", "4a", 0, 0, 0], ["Pt", "4c", 0.25, 0.25, 0.25], ["Sb", "4b", 0.5, 0.5, 0.5]], "relaxed_in": "r²SCAN", "starting_structure": "a calculated one from the Materials Project"}, "values": {"bulk_modulus_GPa": 124, "shear_modulus_GPa": 60.3, "young_modulus_GPa": 156, "poisson_ratio": 0.29, "elastically_stable": true, "elastic_constants_GPa": {"C11": 191, "C12": 90.8, "C44": 68.5}, "density_g_per_cm3": 9.38, "hydrostatic_bulk_modulus_GPa": 124, "bulk_modulus_bounds_GPa": [124, 124], "shear_modulus_bounds_GPa": [59.6, 61.1], "universal_anisotropy_index": 0.12, "bulk_over_shear_modulus": 2.06, "young_moduli_along_x_y_z_GPa": [132, 132, 132], "linear_compressibilities_along_x_y_z_per_TPa": [2.69, 2.69, 2.69], "longitudinal_sound_speed_km_per_s": 4.67, "transverse_sound_speed_km_per_s": 2.54, "mean_sound_speed_km_per_s": 2.83, "debye_temperature_K": 304, "minimum_lattice_thermal_conductivity_W_per_m_K": 0.7}, "ground_state": {"method": "r²SCAN", "program": "dft", "energy_above_hull_meV_per_atom": 0, "magnetic_order": "none"}, "notes_on_the_results": {"notes": ["The remaining notes are on the crystal's structure and ground state.", "Without spin–orbit coupling, a narrow gap in r²SCAN of a compound of Sb, Te, Hg or Tl can be too wide as well as too narrow."]}, "run_times": {"this_property": ["r²SCAN relaxation in a fixed cell for the elastic constants, 2 runs (3 atoms, 9×9×9 k-mesh): 20 s (3 steps) and 57 s (5 steps) on 4 vCPUs."]}}